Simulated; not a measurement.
{"formula": "Sr2GaSi", "space_group": "Amm2", "property": "electric field gradients and quadrupole couplings", "method": {"name": "r²SCAN", "program": "dft", "known_error": "In our tests on 74 crystals, 83 quadrupole couplings of various elements lay typically 10% from the measured ones, and within 25% four times in five, though small ones can be far off."}, "notes": ["The gradients are for atoms at rest. Vzz is the tensor's principal value of largest size. A coupling is the size of eQVzz/h, for the isotope's tabulated quadrupole moment Q (Stone, IAEA, INDC(NDS)-0833, 2021). A site's number counts its element's sites in the structure's order."], "caution": "Some of these results are doubtful; see the notes after them.", "values": {"sites": {"Sr1": {"Vzz_1e21_V_per_m2": 0.73, "asymmetry": 0.97, "isotope": "87Sr", "quadrupole_coupling_size_MHz": 5.38, "highest_NQR_line_MHz": 0.824}, "Sr2": {"Vzz_1e21_V_per_m2": 2.09, "asymmetry": 0.93, "isotope": "87Sr", "quadrupole_coupling_size_MHz": 15.4, "highest_NQR_line_MHz": 2.37}, "Ga": {"Vzz_1e21_V_per_m2": -2.49, "asymmetry": 0.53, "Vzz_axis": "along c", "isotope": "69Ga", "quadrupole_coupling_size_MHz": 10.3, "highest_NQR_line_MHz": 5.38}, "Si": {"Vzz_1e21_V_per_m2": 1.57, "asymmetry": 0.99}}}, "structure": {"cell": {"a": 4.228, "b": 4.719, "c": 11.798}, "sites": [["Sr", "2a", 0, 0, 0], ["Sr", "2b", 0.5, 0, 0.2801], ["Ga", "2a", 0, 0, 0.7005], ["Si", "2b", 0.5, 0, 0.5756]], "relaxed_in": "r²SCAN", "starting_structure": "a calculated one from the Materials Project"}, "ground_state": {"method": "r²SCAN", "program": "dft", "energy_above_hull_meV_per_atom": 3, "magnetic_order": "none"}, "notes_on_the_results": {"notes": ["By Löwdin's projections, Ga's p orbital along the axis of Vzz holds 0.86 electrons, and the two across it 0.76 each on average. These counts move charge from anions to cations, so they compare only between sites with like neighbours, and to about 0.03 electron. In our tests an imbalance of under 0.2 electron followed the gradient poorly.", "At Sr1, Sr2 and Si, a coarser mesh of k-points may change the gradient by up to a quarter, or by 0.04 × 10²¹ V/m² where it is small.", "Where the asymmetry is near 1, Vzz's sign and axis say little."]}, "run_times": {"this_property": ["r²SCAN single point with electric field gradients, 2 runs (4 atoms): 18 s (3,600 k-points) and 34 s (8,640 k-points) on 16 vCPUs (AMD EPYC).", "r²SCAN single point (4 atoms, 1,760 k-points): 41 s on 4 vCPUs (AMD EPYC).", "Together these used 17 vCPU-minutes."]}}